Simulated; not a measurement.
{"material": "amorphous SiO₂/largely crystalline HfO₂ with an oxide layer of 75% Sc and 25% Ta", "family": "dipole layers between amorphous silica and largely crystalline hafnia", "design": {"dopant": "Ta", "codopant": "Sc", "share": 75}, "added_cations_1e14_per_cm2": {"Sc": 5.44, "Ta": 1.81}, "method": "Learned potentials made this structure. NEP89 quenched the two films, and PET-MAD relaxed them, and then, with every mass set to 25 u, melted the middle of the stack at 5000 K, held it at 3200 K for 4.5 ps, cooled it to 1400 K in 9 ps and then to 100 K, and relaxed it. r²SCAN at 500 eV (PAW, Γ point, dipole correction) then relaxed it for up to 12 steps, towards 0.12 eV/Å. Atoms tagged 0 stayed where the potentials put them, and those tagged 2 moved as one body. The undoped stacks' and crystalline oxides' values were calculated beforehand in the DFT code, with the same PAW files. A threshold shift is the vacuum step of a blank, which is the same stack with a layer of HfO₂, less this stack's.", "check_against_measurements": "This method missed its check: for six elements, differences between mean shifts were 0.32 V off, where 0.25 was allowed and predicting no change gives 0.44. That supports a large change's direction, and not its size. The other quantities are unchecked. Measured with Sc alone, in other stacks: −0.05 V for a whole film of its oxide, with fixed charge taken out (Adachi et al., ECS Transactions 11(4), 157, 2007).", "limits": "There is no silicon channel, gate metal or fixed charge, and the layer was put at the interface by hand. The potentials have no explicit long-range electrostatics. PET-MAD's energies favour large dipoles more than r²SCAN's do, so it probably exaggerates differences between layers. The slab's free faces can set its gap. The melt's height is fixed by an assumed volume for each oxide, which the added thickness mostly repeats.", "note": "This is one small glass. Its step scatters from glass to glass by 0.6 to 1.2 V, depending on the layer, so only the mean of many is a prediction. A state's shares are as the DFT code divides it among the atoms, and another division would give other shares.", "zero_of_the_shifts": "The blank only adds HfO₂ to HfO₂, which should shift nothing, yet its vacuum step lies 0.26 ± 0.05 V from that of the stack with no layer, for an unknown cause. So the zero of these shifts is unsure by about that much, and those from the blank were mostly more negative than the measured ones. This layer's mean shift is negative from the blank and positive from the stack with no layer, so the calculation doesn't show which way it moves a threshold.", "threshold_shift_of_all_cells_V": {"mean": -0.131, "standard_error": 0.081, "cells": 126, "mean_from_the_stack_with_no_layer": 0.129}, "r2SCAN": {"vacuum_step_hafnia_less_silica_eV": -0.263, "slab_gap_eV": 3.635, "highest_filled_state_shares": {"O": 0.95, "Si": 0.0, "Hf": 0.05, "Sc": 0.0, "Ta": 0.0}, "lowest_empty_state_shares": {"O": 0.56, "Si": 0.44, "Hf": 0.0, "Sc": 0.0, "Ta": 0.0}, "threshold_shift_V": -1.736, "largest_force_left_eV_per_angstrom": 0.145, "dopants": {"Sc": {"effective_coordination_number": 5.36, "oxygen_bond_angstrom": 2.097, "share_of_its_oxygens_on_Si": 0.48, "share_of_its_oxygens_on_Hf": 0.36}, "Ta": {"effective_coordination_number": 4.53, "oxygen_bond_angstrom": 1.901, "share_of_its_oxygens_on_Si": 0.2, "share_of_its_oxygens_on_Hf": 0.3}}, "Si_O_Si_bridges": 40, "oxygens_on_one_Si": 15, "O_O_bonds": 0}, "HSE06_on_that_structure": {"vacuum_step_hafnia_less_silica_eV": -0.387, "slab_gap_eV": 4.755}, "structure_from_the_learned_potentials": {"cell_angstrom": [10.5, 10.5, 29.0], "elements": "O O O O Si O O Si O O O Si O O Si O O Si O O O O O O O O O O Si O Si O Si O O Si O Si O O O O Si O Si O O Si O O Si Si Si O O Si O O O O O Si Si O Si Si O Si Si Si O O O O O O O O O O O Hf Hf O Hf Hf O O O O O O O O O O O O O Hf O Hf O Hf O O O Hf O O O O Hf O O O O O Hf O Hf O Hf Hf Hf Hf Hf Hf Hf Hf O O O Hf Hf O O Hf O O O Hf O Hf O Sc O O O Ta O O O O Sc O O Ta O O Sc Sc O Sc O Sc", "tags": "1011110101001111001100110100100110001000100101010101011100000001010010011121111122212121112221212222221212111222111122121121111121221222222211121111111111111111111111", "positions_angstrom": [[1.28, 2.033, 9.751], [8.316, 8.392, 5.432], [2.363, 4.171, 10.81], [1.048, 10.159, 12.309], [1.772, 2.7, 11.165], [9.934, 5.324, 12.418], [6.318, 6.711, 5.253], [2.939, 2.706, 15.143], [1.421, 1.264, 5.507], [5.342, 7.78, 11.883], [6.534, 1.057, 5.932], [5.37, 5.598, 5.945], [8.959, 5.371, 15.272], [4.077, 5.753, 9.894], [6.615, 7.512, 12.923], [0.391, 2.902, 11.994], [9.181, 1.003, 5.573], [1.27, 0.757, 8.804], [6.452, 8.68, 14.048], [8.367, 3.219, 12.556], [0.269, 9.429, 5.708], [5.67, 9.144, 5.74], [10.5, 8.078, 11.108], [3.674, 7.99, 8.4], [2.613, 5.385, 7.548], [8.051, 7.596, 12.108], [7.86, 4.992, 8.109], [8.038, 2.604, 7.29], [3.673, 4.982, 11.341], [3.978, 0.631, 5.708], [2.709, 4.539, 6.164], [9.052, 6.35, 9.85], [4.17, 8.872, 11.659], [3.137, 3.019, 6.461], [5.168, 0.045, 8.005], [8.206, 8.943, 8.332], [1.315, 9.87, 9.633], [0.126, 0.5, 6.091], [1.202, 4.577, 5.572], [2.591, 0.856, 7.877], [2.842, 1.854, 11.972], [9.595, 8.329, 7.754], [6.825, 8.054, 6.015], [3.297, 5.954, 12.577], [2.78, 1.459, 6.376], [4.64, 9.685, 10.286], [8.992, 4.563, 5.77], [8.971, 7.66, 10.783], [10.44, 6.802, 5.78], [3.77, 4.053, 14.738], [10.389, 5.257, 6.252], [1.227, 9.134, 11.119], [3.793, 6.082, 8.389], [8.222, 8.858, 9.917], [9.372, 3.86, 10.137], [7.854, 2.586, 13.972], [3.939, 5.173, 5.276], [8.042, 10.459, 7.767], [7.034, 8.044, 7.644], [0.086, 0.824, 7.703], [4.993, 6.322, 7.346], [9.786, 8.22, 6.138], [7.77, 4.099, 6.76], [6.604, 6.091, 13.631], [9.235, 4.966, 8.979], [4.393, 9.334, 8.791], [6.305, 4.276, 6.101], [5.329, 0.082, 6.382], [9.623, 3.848, 11.767], [7.97, 1.132, 6.655], [10.423, 5.112, 7.887], [2.67, 8.345, 11.299], [5.108, 10.479, 19.998], [7.52, 9.127, 18.695], [5.719, 6.993, 23.692], [4.048, 1.621, 14.558], [4.606, 3.502, 20.113], [4.853, 2.158, 17.949], [7.018, 6.842, 19.635], [2.027, 5.074, 18.387], [8.481, 1.741, 21.93], [1.761, 8.738, 23.319], [4.348, 10.49, 22.219], [2.134, 2.551, 19.569], [9.595, 3.492, 22.219], [5.922, 5.175, 19.518], [5.759, 5.236, 21.736], [1.471, 10.495, 15.325], [4.799, 8.259, 17.886], [9.731, 7.023, 20.098], [8.161, 6.988, 23.745], [2.909, 10.489, 23.743], [3.232, 5.24, 21.931], [6.472, 10.176, 16.15], [0.468, 6.991, 23.691], [9.748, 10.486, 20.143], [5.719, 3.489, 23.694], [0.511, 8.738, 21.734], [2.909, 3.489, 23.747], [1.76, 5.239, 23.319], [8.16, 10.489, 23.743], [7.013, 8.738, 23.32], [1.318, 5.402, 14.765], [1.761, 1.737, 23.319], [9.931, 3.5, 20.028], [0.509, 5.24, 21.733], [7.196, 4.927, 17.703], [0.343, 8.811, 19.557], [4.487, 6.968, 20.074], [3.232, 1.74, 21.93], [8.483, 8.738, 21.93], [8.48, 5.24, 21.929], [8.566, 3.56, 18.418], [4.191, 9.272, 15.292], [1.737, 7.29, 19.584], [7.296, 7.403, 16.478], [8.16, 3.491, 23.746], [5.759, 1.731, 21.737], [3.188, 6.815, 18.279], [0.509, 1.73, 21.735], [3.355, 3.408, 18.331], [2.224, 7.586, 16.682], [7.012, 1.737, 23.321], [5.834, 8.581, 19.649], [0.725, 8.84, 16.194], [0.5, 5.44, 19.616], [0.513, 1.533, 19.478], [0.275, 1.594, 15.852], [4.346, 3.49, 22.223], [5.879, 1.848, 19.554], [2.909, 6.989, 23.744], [5.76, 8.737, 21.736], [7.581, 1.615, 18.29], [9.598, 10.49, 22.218], [7.012, 5.239, 23.321], [3.232, 8.739, 21.929], [0.469, 3.491, 23.689], [4.347, 6.991, 22.22], [5.719, 10.49, 23.692], [0.468, 10.49, 23.691], [4.884, 6.549, 15.606], [7.984, 10.428, 17.33], [7.165, 3.553, 19.875], [9.597, 6.99, 22.217], [9.675, 5.279, 18.152], [8.396, 6.942, 18.157], [1.553, 2.355, 14.363], [1.276, 10.32, 18.608], [4.881, 4.026, 11.791], [10.225, 6.045, 14.18], [6.809, 3.626, 14.705], [4.487, 5.201, 18.079], [10.027, 8.244, 17.775], [9.091, 2.144, 14.904], [5.475, 0.017, 14.283], [4.118, 10.005, 12.786], [6.682, 1.51, 13.52], [5.52, 8.279, 16.086], [10.176, 2.264, 17.712], [9.694, 10.401, 16.335], [3.227, 5.982, 14.506], [6.906, 5.527, 15.536], [10.466, 7.859, 14.633], [5.203, 3.116, 13.455], [2.375, 2.64, 16.653], [2.372, 0.549, 13.418]]}, "structure_after_r2SCAN": {"cell_angstrom": [10.5, 10.5, 29.0], "elements": "O O O O Si O O Si O O O Si O O Si O O Si O O O O O O O O O O Si O Si O Si O O Si O Si O O O O Si O Si O O Si O O Si Si Si O O Si O O O O O Si Si O Si Si O Si Si Si O O O O O O O O O O O Hf Hf O Hf Hf O O O O O O O O O O O O O Hf O Hf O Hf O O O Hf O O O O Hf O O O O O Hf O Hf O Hf Hf Hf Hf Hf Hf Hf Hf O O O Hf Hf O O Hf O O O Hf O Hf O Sc O O O Ta O O O O Sc O O Ta O O Sc Sc O Sc O Sc", "tags": "1011110101001111001100110100100110001000100101010101011100000001010010011121111122212121112221212222221212111222111122121121111121221222222211121111111111111111111111", "positions_angstrom": [[1.335, 1.942, 9.836], [8.316, 8.392, 5.432], [2.268, 4.12, 10.856], [1.066, 10.099, 12.123], [1.756, 2.634, 11.259], [9.619, 5.087, 12.407], [6.318, 6.711, 5.253], [2.697, 2.412, 15.006], [1.421, 1.264, 5.507], [5.358, 7.557, 11.835], [6.534, 1.057, 5.932], [5.37, 5.598, 5.945], [8.73, 4.92, 15.369], [3.983, 5.738, 9.901], [6.644, 7.346, 12.884], [0.317, 2.781, 11.991], [9.181, 1.003, 5.573], [1.27, 0.757, 8.804], [6.316, 8.422, 14.06], [8.214, 2.837, 12.312], [0.269, 9.429, 5.708], [5.67, 9.144, 5.74], [10.536, 7.991, 11.01], [3.684, 7.972, 8.382], [2.613, 5.385, 7.548], [8.062, 7.622, 12.09], [7.86, 4.992, 8.109], [8.038, 2.604, 7.29], [3.562, 4.981, 11.35], [3.978, 0.631, 5.708], [2.709, 4.539, 6.164], [9.021, 6.32, 9.855], [4.208, 8.678, 11.612], [3.137, 3.019, 6.461], [5.168, 0.045, 8.005], [8.206, 8.943, 8.332], [1.323, 9.799, 9.506], [0.126, 0.5, 6.091], [1.202, 4.577, 5.572], [2.591, 0.856, 7.877], [2.895, 1.861, 12.104], [9.595, 8.329, 7.754], [6.825, 8.054, 6.015], [3.13, 5.938, 12.576], [2.78, 1.459, 6.376], [4.784, 9.535, 10.29], [8.992, 4.563, 5.77], [8.979, 7.642, 10.77], [10.44, 6.802, 5.78], [3.458, 3.732, 14.443], [10.389, 5.257, 6.252], [1.264, 9.038, 10.969], [3.793, 6.082, 8.389], [8.242, 8.85, 9.909], [9.356, 3.778, 10.055], [7.556, 2.237, 13.685], [3.939, 5.173, 5.276], [8.042, 10.459, 7.767], [7.034, 8.044, 7.644], [0.086, 0.824, 7.703], [4.993, 6.322, 7.346], [9.786, 8.22, 6.138], [7.77, 4.099, 6.76], [6.84, 5.919, 13.548], [9.235, 4.966, 8.979], [4.463, 9.281, 8.788], [6.305, 4.276, 6.101], [5.329, 0.082, 6.382], [9.484, 3.629, 11.693], [7.97, 1.132, 6.655], [10.423, 5.112, 7.887], [2.705, 8.248, 11.131], [4.855, 9.869, 19.86], [7.309, 8.538, 18.75], [5.507, 6.37, 23.543], [3.848, 1.291, 14.573], [4.416, 2.871, 19.973], [4.744, 1.564, 17.792], [6.759, 6.212, 19.489], [1.893, 4.404, 18.477], [8.27, 1.119, 21.78], [1.55, 8.116, 23.169], [4.136, 9.867, 22.07], [2.034, 1.598, 19.297], [9.384, 2.869, 22.07], [5.708, 4.543, 19.348], [5.548, 4.614, 21.587], [1.265, 10.045, 15.17], [4.538, 7.676, 17.746], [9.482, 6.429, 19.939], [7.949, 6.365, 23.595], [2.697, 9.867, 23.594], [3.021, 4.617, 21.782], [6.267, 9.701, 16.222], [0.256, 6.369, 23.541], [9.604, 9.899, 19.977], [5.507, 2.866, 23.545], [0.3, 8.115, 21.584], [2.698, 2.866, 23.597], [1.549, 4.616, 23.169], [7.949, 9.866, 23.593], [6.802, 8.116, 23.17], [1.012, 4.925, 14.644], [1.55, 1.115, 23.169], [9.769, 2.832, 19.838], [0.298, 4.617, 21.583], [6.987, 4.35, 17.546], [0.05, 8.178, 19.398], [4.228, 6.331, 19.916], [3.02, 1.118, 21.781], [8.272, 8.116, 21.78], [8.269, 4.618, 21.779], [8.343, 2.953, 18.221], [3.981, 8.928, 15.222], [1.461, 6.71, 19.34], [7.027, 6.965, 16.426], [7.948, 2.868, 23.597], [5.548, 1.109, 21.587], [2.992, 6.178, 18.148], [0.297, 1.108, 21.585], [3.202, 2.752, 18.221], [2.074, 6.944, 16.464], [6.8, 1.115, 23.171], [5.58, 7.972, 19.51], [0.632, 8.466, 16.25], [0.273, 4.843, 19.492], [0.26, 0.965, 19.275], [-0.083, 1.109, 15.586], [4.135, 2.868, 22.073], [5.727, 1.19, 19.4], [2.698, 6.366, 23.595], [5.548, 8.115, 21.587], [7.49, 0.918, 18.221], [9.386, 9.868, 22.068], [6.801, 4.617, 23.171], [3.02, 8.117, 21.78], [0.257, 2.869, 23.539], [4.136, 6.369, 22.07], [5.508, 9.868, 23.543], [0.257, 9.867, 23.541], [4.721, 6.123, 15.337], [7.88, 9.689, 17.283], [6.983, 2.939, 19.696], [9.386, 6.368, 22.068], [9.473, 4.667, 18.037], [8.145, 6.304, 18.015], [1.331, 1.908, 14.265], [0.932, 9.559, 18.174], [4.782, 4.024, 11.746], [9.92, 5.672, 14.222], [6.497, 3.291, 14.362], [4.293, 4.592, 17.87], [9.632, 7.761, 17.601], [8.755, 1.752, 14.673], [5.35, -0.251, 14.39], [4.086, 9.774, 12.765], [6.407, 1.135, 13.257], [5.276, 7.833, 15.952], [9.99, 1.723, 17.476], [9.449, 9.898, 16.066], [2.878, 5.692, 14.496], [6.679, 5.083, 15.351], [10.289, 7.441, 14.693], [4.783, 2.664, 13.1], [2.206, 2.378, 16.516], [2.307, 0.177, 13.464]]}, "run_times": ["melt and quench of 2 cells with the learned potential PET-MAD, 64 runs (166 atoms): 2,144 to 5,477 s each on 4 vCPUs (AMD EPYC, Intel Xeon).", "r²SCAN relaxation, 127 runs (166 atoms): 121 to 1,001 s each on 16 vCPUs (AMD EPYC, Intel Xeon).", "HSE06 single point, 4 runs (166 atoms): 422 to 528 s each on 16 vCPUs (AMD EPYC)."]}